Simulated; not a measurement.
{"formula": "V4P3", "space_group": "Cmcm", "property": "relaxed structure and formation energy", "method": {"name": "r²SCAN", "program": "dft", "known_error": "On magnetic metals in our tests, it missed measured formation enthalpies by 0.08 eV per atom and volumes by 2% on average. Its competing phases and elements may have used any of our builds. Put on one zero, their energies agreed within 0.13 meV per atom in nine of ten, but about one magnetic run in fifty ended in another state."}, "notes": ["A learned potential took the relaxation's first steps, and DFT finished it. No distortion of lower symmetry was looked for, except any that an order of spins or orbitals brings, so the crystal may be unstable against one.", "The hull is built from a list of measured and predicted phases of these elements, in the same method. Most of those were relaxed by a learned potential and then loosely by DFT, which in a few left the potential's cell as it was.", "In our tests the cohesive energies of 22 transition metals missed by 0.4 eV per atom on average, and a compound carries its elements' errors in proportion.", "The states at the Fermi level are averaged over about 0.1 eV.", "A label such as V1 counts that element's sites, in the structure's order.", "The formation energy is relative to bcc V and black P (measured enthalpies usually start from red P or else from white P, which lies higher).", "r²SCAN can give a metal moments that are too large, or that the real one lacks, and can choose the wrong order."], "caution": "Some of these results are doubtful; see the notes after them.", "values": {"formation_energy_eV_per_atom": -0.935, "energy_above_hull_meV_per_atom": 0, "cohesive_energy_eV_per_atom": 5.06, "band_gap_eV": 0.0, "states_at_fermi_level_per_eV_per_atom": 0.57, "unenhanced_sommerfeld_coefficient_mJ_per_K2_per_mol_of_atoms": 1.33, "density_g_per_cm3": 5.33, "volume_Å3_per_atom": 13.22, "magnetic_order": "antiferromagnetic", "kind_of_order_is_decided_in_this_method": true, "net_moment_μB_per_formula_unit": 0.0, "dimensions_of_bonding": 3, "is_polar": false, "nearest_neighbours_Å": {"V–P": 2.34}, "neighbours": {"V1": "4 P (2 at 2.40 and 2 at 2.47 Å) and 10 V (4 at 2.67, 4 at 2.75 and 2 at 3.24 Å)", "V2": "6 P (2 at 2.34, 2 at 2.43 and 2 at 2.45 Å) and 8 V (4 at 3.05, 2 at 3.09 and 2 at 3.24 Å) [VP₆ octahedron, angles 81 to 99°]", "V3": "6 P at 2.35 to 2.54 Å and 7 V at 2.75 to 3.24 Å [VP₆ octahedron, angles 82 to 100°]", "V4": "5 P (2 at 2.41, 2 at 2.42 and 1 at 2.46 Å) and 10 V at 2.75 to 3.24 Å", "V5": "5 P (1 at 2.34, 2 at 2.37 and 2 at 2.43 Å) and 9 V at 2.67 to 3.24 Å", "P1": "6 V (2 at 2.34, 2 at 2.45 and 2 at 2.54 Å)", "P2": "6 V (4 at 2.39 and 2 at 2.43 Å)", "P3": "7 V at 2.34 to 2.41 Å", "P4": "8 V at 2.42 to 2.47 Å"}, "lowest_mixture_of_other_formulas": [{"formula": "V3P2", "space_group": "P4/m", "share_of_atoms": 0.714, "formation_energy_eV_per_atom": -0.926, "structure_is_by_analogy": true}, {"formula": "VP", "space_group": "P6_3/mmc", "share_of_atoms": 0.286, "formation_energy_eV_per_atom": -0.918, "structure_is_from": "the Materials Project"}], "energy_above_that_mixture_meV_per_atom": -12}, "structure": {"cell": {"a": 3.24, "b": 13.178, "c": 17.332}, "sites": [["V", "4a", 0, 0, 0], ["V", "4c", 0, 0.0589, 0.25], ["V", "8f", 0, 0.2641, 0.1631], ["V", "8f", 0, 0.3359, 0.529], ["V", "8f", 0, 0.4647, 0.1196], ["P", "4c", 0, 0.4193, 0.25], ["P", "4c", 0, 0.6961, 0.25], ["P", "8f", 0, 0.0959, 0.1179], ["P", "8f", 0, 0.1594, 0.575]], "relaxed_in": "r²SCAN", "before_relaxation": {"source": "a calculated one from the Materials Project", "space_group": "Cmcm", "cell": {"a": 3.247, "b": 13.239, "c": 17.063}, "sites": [["V", "4a", 0, 0, 0], ["V", "4c", 0, 0.0616, 0.25], ["V", "8f", 0, 0.2648, 0.1597], ["V", "8f", 0, 0.3308, 0.5265], ["V", "8f", 0, 0.4677, 0.1185], ["P", "4c", 0, 0.4211, 0.25], ["P", "4c", 0, 0.6985, 0.25], ["P", "8f", 0, 0.0989, 0.1167], ["P", "8f", 0, 0.1567, 0.5767]]}}, "notes_on_the_results": {"notes": ["Through its 4 to 6 P, each V shares faces with 0 to 3 V, edges with 5 to 11 V, and corners with 10 to 16 V (V–P–V 121 to 154°).", "Learned potentials relaxed some other structures of this formula and put them higher, and DFT didn't calculate them, so one may still be lower. The nearest is in space group C2/m, and is estimated to lie about 20 meV per atom higher.", "The relaxed crystal is itself among the listed phases, one from the Materials Project, and the Materials Project or the COD lists a sample in its space group."]}, "run_times": {"relaxation_and_ground_state": ["The learned potential PET-OMat, first guess at the structure, which DFT may not use (28 atoms): 10 s on 4 vCPUs (Intel Xeon).", "r²SCAN single point (28 atoms, 40 k-points, spin-polarised): 35 s on 4 vCPUs (AMD EPYC).", "r²SCAN single point, 19 runs: from 8 s (28 atoms, 90 k-points, light settings) to 1.8 min (56 atoms, 162 k-points, spin-polarised) on 16 vCPUs, summing to 11 min.", "r²SCAN relaxation, 2 runs (spin-polarised): 68 s (28 atoms, 160 k-points, 7 steps) and 3.6 min (56 atoms, 72 k-points, 8 steps) on 16 vCPUs (AMD EPYC).", "r²SCAN single point, 2 runs (56 atoms, 48 k-points, spin-polarised, light settings): 1.9 min each on 16 vCPUs (AMD EPYC).", "r²SCAN single point with band energies (56 atoms, 162 k-points, bands at 84 k-points, spin-polarised): 2.9 min on 16 vCPUs (AMD EPYC).", "Together these used 6.0 vCPU-hours."]}}